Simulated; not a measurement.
{"formula": "TiCoSb", "space_group": "F-43m", "property": "relaxed structure and ground state", "method": {"name": "revPBE", "program": "dft", "in_general": "The crystal is relaxed with density functional theory in a plane-wave PAW code, using revPBE, a GGA functional, with spin. DFT starts from a learned potential's guess (PET-MAD or PET-OMat) where that lies near the starting structure, and from the starting structure too where the guess goes far. A few collinear magnetic orders are tried wherever a moment survives, and the relaxation keeps the starting symmetry unless such an order lowers it. All this is at 0 K, for perfectly ordered crystals, without zero-point energy, spin–orbit coupling, a Hubbard U or long-range dispersion forces."}, "structure": {"cell": {"a": 5.924}, "sites": [["Ti", "4a", 0, 0, 0], ["Co", "4c", 0.25, 0.25, 0.25], ["Sb", "4b", 0.5, 0.5, 0.5]], "relaxed_in": "revPBE", "starting_structure": "a calculated one from the Materials Project", "before_relaxation": {"space_group": "F-43m", "cell": {"a": 5.857}, "sites": [["Ti", "4a", 0, 0, 0], ["Co", "4c", 0.25, 0.25, 0.25], ["Sb", "4b", 0.5, 0.5, 0.5]]}}, "values": {"volume_Å3_per_atom": 17.33, "density_g_per_cm3": 7.3, "formation_energy_eV_per_atom": -0.628, "band_gap_eV": 1.05, "least_direct_gap_eV": 1.69, "magnetic_order": "none"}, "notes_on_the_results": {"notes": ["Relaxed TiCoSb: space group F-43m, 3 atoms in the primitive cell, 17.33 Å³ per atom, 7.30 g/cm³", "Neighbours: Ti has 4 Co at 2.57 Å and 6 Sb at 2.96 Å. Co has 4 Sb at 2.57 Å and 4 Ti at 2.57 Å. Sb has 4 Co at 2.57 Å and 6 Ti at 2.96 Å.", "Formation energy: −0.628 eV per atom, from hcp Ti (space group P6_3/mmc), ferromagnetic hcp Co (space group P6_3/mmc) and rhombohedral Sb (space group R-3m).", "Magnetism: no moments survive from a start with parallel spins.", "Band gap (revPBE): 1.05 eV, indirect, from Γ to X. The least direct gap is 1.69 eV, at a point near k = (0.21, 0.21, 0). Here k is in the reciprocal axes of the conventional cell."]}, "run_times": {"this_calculation": ["revPBE single point, 2 runs (3 atoms): 4 s (6×6×6 k-mesh, spin-polarised) and 4 s (9×9×9 k-mesh) on 4 vCPUs (AMD EPYC).", "revPBE relaxation (3 atoms, 6×6×6 k-mesh, 5 steps): 4 s on 4 vCPUs (AMD EPYC).", "revPBE single point with band energies, 2 runs (3 atoms, 6×6×6 k-mesh): 4 s (bands at 46 k-points) and 4 s (bands at 27 k-points) on 4 vCPUs (AMD EPYC).", "Together these used 80 vCPU-seconds."]}}